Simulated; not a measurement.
{"material": "amorphous SiO₂/largely crystalline HfO₂ with an oxide layer of 50% Ta and 50% Zr, at 10.9×10¹⁴ cations/cm²", "family": "thinner and thicker dipole layers between amorphous silica and largely crystalline hafnia", "design": {"dopant": "Ta", "codopant": "Zr", "share": 50, "cations": 12}, "added_cations_1e14_per_cm2": {"Ta": 5.44, "Zr": 5.44}, "method": "Learned potentials made this structure. NEP89 quenched the two films, and PET-MAD relaxed them, and then, with every mass set to 25 u, melted the middle of the stack at 5000 K, held it at 3200 K for 4.5 ps, cooled it to 1400 K in 9 ps and then to 100 K, and relaxed it. r²SCAN at 500 eV (PAW, Γ point, dipole correction) then relaxed it for up to 12 steps, towards 0.12 eV/Å. Atoms tagged 0 stayed where the potentials put them, and those tagged 2 moved as one body. The undoped stacks' and crystalline oxides' values were calculated beforehand in the DFT code, with the same PAW files. A threshold shift is the vacuum step of a blank, which is the same stack with a layer of HfO₂, less this stack's. The blank's layer has as many cations as this one. What HSE06 adds to the blank is taken from a blank with eight. No cell was tested for whether bonds still join the silica to the hafnia.", "check_against_measurements": "At this dose the method failed its check. With La, Al and Y, mean shifts from the blank were 0.37 V off, where predicting no shift gives 0.29, though the three came out in the measured order. From the stack with no layer, which wasn't the check's zero, they were 0.20 V off. The measured values were interpolated or scaled from other doses, and the other elements and quantities are unchecked at this one. Measured with Ta alone, in other stacks: about +0.1 V from a cap of unknown dose (Sato et al., VLSI Symposium 2008). No measured shift was compared for Zr.", "limits": "There is no silicon channel, gate metal or fixed charge, and the layer was put at the interface by hand. The potentials have no explicit long-range electrostatics. PET-MAD's energies favour large dipoles more than r²SCAN's do, so it probably exaggerates differences between layers. The slab's free faces can set its gap. The melt's height is fixed by an assumed volume for each oxide, which the added thickness mostly repeats.", "note": "This is one small glass. Its step scatters from glass to glass by 0.6 to 1.2 V, depending on the layer, so only the mean of many is a prediction. A state's shares are as the DFT code divides it among the atoms, and another division would give other shares.", "zero_of_the_shifts": "The blank only adds HfO₂ to HfO₂, which should shift nothing, yet its vacuum step lies 0.41 ± 0.05 V from that of the stack with no layer, for an unknown cause. So the zero of these shifts is unsure by about that much, and those from the blank were mostly more negative than the measured ones. This layer's mean shift is negative from the blank and positive from the stack with no layer, so the calculation doesn't show which way it moves a threshold.", "threshold_shift_of_all_cells_V": {"mean": -0.177, "standard_error": 0.065, "cells": 128, "mean_from_the_stack_with_no_layer": 0.232}, "r2SCAN": {"vacuum_step_hafnia_less_silica_eV": -1.477, "slab_gap_eV": 4.031, "highest_filled_state_shares": {"Si": 0.02, "O": 0.96, "Hf": 0.0, "Ta": 0.01, "Zr": 0.01}, "lowest_empty_state_shares": {"Si": 0.0, "O": 0.36, "Hf": 0.03, "Ta": 0.52, "Zr": 0.09}, "threshold_shift_V": -0.375, "largest_force_left_eV_per_angstrom": 0.097, "dopants": {"Ta": {"effective_coordination_number": 4.75, "oxygen_bond_angstrom": 1.913, "share_of_its_oxygens_on_Si": 0.16, "share_of_its_oxygens_on_Hf": 0.32}, "Zr": {"effective_coordination_number": 5.23, "oxygen_bond_angstrom": 2.063, "share_of_its_oxygens_on_Si": 0.24, "share_of_its_oxygens_on_Hf": 0.59}}, "Si_O_Si_bridges": 43, "oxygens_on_one_Si": 11, "O_O_bonds": 0}, "structure_from_the_learned_potentials": {"cell_angstrom": [10.5, 10.5, 31.0], "elements": "Si O O O O O O Si O Si O O Si O Si Si O O O O O O O Si O Si Si Si O Si O O Si O Si O O O Si Si O O O O O O Si Si O O O O O O Si Si O O O O O Si Si O O O O Si O Si O Si Hf O O Hf O O Hf Hf Hf O O Hf O O Hf O O O O O O Hf Hf O O Hf O O O O O O O O Hf O O Hf O O Hf Hf O O Hf O O O O O O Hf O Hf O O O Hf O O O Hf Hf Hf Hf O O O O O Hf Hf Ta Ta O O O O O O O Ta Ta O O O O O O Ta O Ta O Zr Zr O O Zr O O Zr Zr O O O O O O O Zr O", "tags": "111010101010111010011001010101100011111010010110000111001101001101000001211112221112221121212212111211121112221221221211222121111212212121212222111111111111111111111111111111111111111", "positions_angstrom": [[6.199, 3.292, 12.879], [1.901, 10.028, 11.942], [10.166, 3.619, 11.672], [4.388, 4.452, 6.155], [9.131, 6.02, 11.466], [7.135, 4.186, 6.088], [1.886, 2.225, 12.131], [8.097, 5.47, 6.464], [5.293, 3.25, 11.499], [2.338, 1.19, 5.9], [6.161, 1.401, 9.888], [5.652, 2.505, 7.533], [5.38, 7.128, 9.696], [6.856, 6.437, 9.984], [6.451, 9.394, 18.274], [0.326, 8.301, 8.525], [7.8, 8.274, 11.779], [5.387, 7.601, 8.133], [7.51, 8.94, 7.066], [5.884, 9.784, 12.89], [7.693, 3.929, 12.676], [2.685, 3.723, 7.868], [7.8, 0.941, 7.657], [1.171, 3.311, 11.138], [9.202, 10.196, 5.511], [4.795, 1.961, 10.602], [0.176, 9.542, 5.842], [8.766, 4.431, 11.541], [9.549, 5.746, 5.763], [2.738, 0.848, 12.388], [5.524, 7.344, 13.173], [5.148, 8.707, 5.871], [6.307, 1.23, 8.304], [0.181, 9.492, 7.456], [1.414, 8.644, 11.26], [5.552, 4.152, 14.123], [9.471, 7.971, 9.495], [4.147, 6.154, 10.177], [7.355, 5.13, 9.171], [5.132, 10.328, 6.127], [6.114, 1.794, 13.466], [1.743, 5.409, 5.927], [5.978, 4.854, 8.369], [9.205, 5.714, 15.351], [0.517, 6.892, 7.734], [3.644, 2.168, 9.488], [3.041, 5.917, 11.378], [0.481, 6.482, 6.16], [0.49, 7.967, 5.375], [2.345, 2.781, 5.442], [3.814, 0.568, 5.582], [5.407, 8.397, 10.702], [1.438, 8.748, 9.618], [2.695, 3.756, 15.211], [2.765, 4.144, 6.297], [6.256, 7.944, 6.802], [7.974, 4.036, 10.169], [3.547, 5.599, 12.868], [8.501, 5.274, 8.039], [4.116, 0.846, 11.526], [6.557, 0.323, 5.464], [7.849, 10.387, 6.395], [6.2, 8.374, 12.135], [10.428, 8.311, 11.819], [1.267, 0.123, 5.27], [1.068, 2.581, 9.666], [5.297, 0.058, 7.753], [2.272, 2.344, 8.613], [1.971, 1.234, 7.483], [5.749, 4.013, 6.979], [7.004, 6.656, 6.184], [9.134, 7.63, 11.091], [9.979, 2.229, 25.295], [6.816, 2.806, 19.71], [7.106, 3.972, 22.006], [0.519, 5.783, 21.681], [1.65, 9.226, 16.455], [3.582, 3.978, 25.721], [2.139, 7.476, 24.2], [4.73, 5.726, 25.288], [5.216, 6.044, 17.804], [1.863, 0.443, 22.063], [7.114, 0.517, 21.746], [9.978, 5.728, 25.303], [5.979, 5.727, 23.703], [6.021, 0.476, 25.669], [0.41, 2.24, 21.629], [1.883, 3.99, 21.999], [8.83, 7.479, 25.73], [10.37, 0.408, 18.824], [8.833, 0.485, 25.73], [9.873, 0.478, 21.838], [8.831, 3.977, 25.725], [4.728, 9.223, 25.293], [5.687, 9.298, 21.587], [0.729, 9.221, 23.718], [9.835, 4.131, 21.734], [5.732, 5.674, 21.537], [4.585, 0.58, 21.747], [0.772, 3.98, 25.668], [4.462, 5.738, 19.743], [1.776, 9.107, 20.222], [1.75, 4.142, 18.324], [3.257, 9.225, 23.906], [7.121, 7.522, 22.066], [4.794, 1.902, 15.934], [5.832, 1.958, 17.964], [8.509, 2.229, 23.906], [0.773, 0.478, 25.668], [7.395, 7.478, 24.196], [4.377, 2.112, 19.654], [3.581, 7.476, 25.72], [9.98, 9.227, 25.305], [3.146, 7.546, 20.42], [8.508, 9.23, 23.919], [3.253, 5.726, 23.904], [8.416, 4.082, 20.222], [0.736, 2.227, 23.712], [4.546, 3.944, 21.586], [6.847, 8.96, 19.881], [0.727, 5.731, 23.716], [3.26, 2.225, 23.911], [6.022, 3.983, 25.668], [2.994, 3.88, 20.21], [3.582, 0.474, 25.724], [0.428, 9.227, 21.673], [5.198, 10.413, 17.758], [6.987, 5.665, 17.11], [7.272, 0.52, 18.516], [7.396, 0.479, 24.202], [9.814, 7.434, 22.028], [8.507, 5.729, 23.915], [6.021, 7.473, 25.664], [5.767, 2.263, 21.446], [7.392, 3.979, 24.196], [3.025, 0.427, 20.324], [4.728, 2.226, 25.3], [7.155, 2.968, 16.684], [5.982, 2.233, 23.718], [1.9, 7.45, 22.104], [0.772, 7.478, 25.678], [5.982, 9.222, 23.711], [2.144, 3.976, 24.195], [2.145, 0.475, 24.197], [0.873, 0.234, 17.293], [1.272, 3.606, 16.524], [1.729, 7.212, 14.521], [4.262, 9.243, 20.105], [9.461, 9.088, 20.179], [1.709, 1.795, 16.672], [1.948, 5.777, 20.202], [9.392, 2.31, 20.201], [4.262, 9.058, 15.237], [0.054, 7.082, 15.44], [8.361, 4.417, 16.611], [2.677, 0.104, 18.302], [1.848, 2.2, 20.199], [9.904, 6.084, 19.882], [10.337, 7.532, 17.281], [4.337, 5.933, 15.916], [9.395, 8.369, 14.687], [5.22, 0.292, 14.296], [6.708, 0.008, 15.415], [4.498, 3.733, 15.634], [10.027, 3.36, 16.027], [8.651, 0.45, 20.053], [0.989, 6.226, 18.326], [2.384, 7.407, 11.617], [2.758, 7.347, 18.263], [8.413, 7.45, 20.501], [9.094, 4.368, 18.282], [4.645, 7.413, 21.793], [8.402, 9.627, 15.833], [3.555, 9.11, 17.214], [4.777, 3.935, 17.542], [5.361, 8.037, 17.926], [3.328, 0.762, 13.889], [9.834, 0.373, 16.167], [7.146, 5.792, 20.054], [1.116, 5.574, 16.414], [2.005, 4.71, 10.966], [3.793, 7.03, 14.247], [7.713, 8.761, 17.446]]}, "structure_after_r2SCAN": {"cell_angstrom": [10.5, 10.5, 31.0], "elements": "Si O O O O O O Si O Si O O Si O Si Si O O O O O O O Si O Si Si Si O Si O O Si O Si O O O Si Si O O O O O O Si Si O O O O O O Si Si O O O O O Si Si O O O O Si O Si O Si Hf O O Hf O O Hf Hf Hf O O Hf O O Hf O O O O O O Hf Hf O O Hf O O O O O O O O Hf O O Hf O O Hf Hf O O Hf O O O O O O Hf O Hf O O O Hf O O O Hf Hf Hf Hf O O O O O Hf Hf Ta Ta O O O O O O O Ta Ta O O O O O O Ta O Ta O Zr Zr O O Zr O O Zr Zr O O O O O O O Zr O", "tags": "111010101010111010011001010101100011111010010110000111001101001101000001211112221112221121212212111211121112221221221211222121111212212121212222111111111111111111111111111111111111111", "positions_angstrom": [[6.341, 3.292, 12.777], [2.052, 9.947, 11.949], [10.278, 3.617, 11.667], [4.388, 4.452, 6.155], [9.227, 6.01, 11.401], [7.135, 4.186, 6.088], [1.955, 2.134, 12.166], [8.097, 5.47, 6.464], [5.355, 3.289, 11.453], [2.338, 1.19, 5.9], [6.196, 1.418, 9.881], [5.652, 2.505, 7.533], [5.422, 7.104, 9.681], [6.89, 6.411, 9.988], [6.98, 9.392, 18.094], [0.326, 8.301, 8.525], [7.925, 8.305, 11.712], [5.387, 7.601, 8.133], [7.51, 8.94, 7.066], [6.02, 9.807, 12.776], [7.838, 3.906, 12.608], [2.685, 3.723, 7.868], [7.8, 0.941, 7.657], [1.276, 3.244, 11.172], [9.202, 10.196, 5.511], [4.829, 1.99, 10.578], [0.176, 9.542, 5.842], [8.888, 4.418, 11.474], [9.549, 5.746, 5.763], [2.865, 0.783, 12.407], [5.799, 7.329, 13.135], [5.148, 8.707, 5.871], [6.307, 1.23, 8.304], [0.181, 9.492, 7.456], [1.517, 8.604, 11.22], [5.802, 4.187, 14.044], [9.489, 7.985, 9.47], [4.21, 6.11, 10.126], [7.369, 5.104, 9.17], [5.132, 10.328, 6.127], [6.263, 1.798, 13.343], [1.743, 5.409, 5.927], [5.978, 4.854, 8.369], [9.644, 5.679, 15.138], [0.517, 6.892, 7.734], [3.658, 2.184, 9.483], [3.153, 5.868, 11.357], [0.481, 6.482, 6.16], [0.49, 7.967, 5.375], [2.345, 2.781, 5.442], [3.814, 0.568, 5.582], [5.464, 8.373, 10.687], [1.474, 8.742, 9.584], [3.112, 3.768, 15.111], [2.765, 4.144, 6.297], [6.256, 7.944, 6.802], [8.051, 4.014, 10.131], [3.783, 5.637, 12.817], [8.501, 5.274, 8.039], [4.2, 0.845, 11.492], [6.557, 0.323, 5.464], [7.849, 10.387, 6.395], [6.343, 8.389, 12.062], [10.531, 8.286, 11.778], [1.267, 0.123, 5.27], [1.097, 2.547, 9.694], [5.297, 0.058, 7.753], [2.272, 2.344, 8.613], [1.971, 1.234, 7.483], [5.749, 4.013, 6.979], [7.004, 6.656, 6.184], [9.237, 7.619, 11.057], [10.527, 2.282, 25.128], [7.41, 2.764, 19.574], [7.653, 4.019, 21.835], [1.044, 5.834, 21.518], [2.17, 9.221, 16.374], [4.129, 4.031, 25.554], [2.687, 7.53, 24.033], [5.278, 5.779, 25.121], [5.745, 6.04, 17.683], [2.393, 0.502, 21.902], [7.656, 0.548, 21.578], [10.525, 5.782, 25.136], [6.527, 5.78, 23.536], [6.569, 0.529, 25.502], [0.971, 2.305, 21.46], [2.429, 4.047, 21.841], [9.377, 7.533, 25.563], [10.877, 0.423, 18.637], [9.381, 0.538, 25.562], [10.411, 0.563, 21.66], [9.378, 4.03, 25.558], [5.276, 9.277, 25.126], [6.228, 9.33, 21.415], [1.277, 9.275, 23.551], [10.366, 4.184, 21.574], [6.278, 5.713, 21.376], [5.121, 0.601, 21.615], [1.32, 4.033, 25.501], [4.979, 5.779, 19.629], [2.296, 9.144, 20.081], [2.244, 4.184, 18.18], [3.805, 9.278, 23.739], [7.667, 7.56, 21.894], [5.18, 1.882, 15.869], [6.34, 1.938, 17.837], [9.056, 2.283, 23.739], [1.321, 0.532, 25.501], [7.942, 7.532, 24.029], [4.953, 2.097, 19.524], [4.129, 7.53, 25.553], [10.528, 9.281, 25.138], [3.673, 7.575, 20.291], [9.055, 9.284, 23.752], [3.801, 5.78, 23.737], [8.952, 4.107, 20.058], [1.284, 2.281, 23.545], [5.096, 3.969, 21.42], [7.36, 8.963, 19.695], [1.275, 5.785, 23.549], [3.808, 2.279, 23.744], [6.57, 4.037, 25.501], [3.541, 3.943, 20.056], [4.13, 0.528, 25.557], [0.939, 9.291, 21.511], [5.72, 10.412, 17.624], [7.467, 5.654, 16.896], [7.822, 0.518, 18.322], [7.943, 0.533, 24.034], [10.343, 7.48, 21.854], [9.054, 5.783, 23.748], [6.569, 7.526, 25.497], [6.31, 2.277, 21.297], [7.94, 4.033, 24.029], [3.562, 0.471, 20.176], [5.276, 2.28, 25.133], [7.616, 2.942, 16.509], [6.53, 2.286, 23.551], [2.434, 7.488, 21.949], [1.319, 7.532, 25.511], [6.53, 9.276, 23.544], [2.691, 4.03, 24.028], [2.692, 0.529, 24.03], [1.368, 0.252, 17.103], [1.686, 3.617, 16.405], [2.097, 7.275, 14.394], [4.782, 9.274, 19.942], [9.951, 9.169, 20.055], [2.216, 1.832, 16.555], [2.47, 5.812, 20.046], [10.013, 2.386, 19.987], [4.673, 9.06, 15.185], [0.433, 7.08, 15.299], [8.826, 4.384, 16.416], [3.183, 0.164, 18.172], [2.418, 2.256, 20.043], [10.433, 6.125, 19.707], [10.795, 7.537, 17.137], [4.732, 5.912, 15.896], [9.782, 8.374, 14.556], [5.465, 0.275, 14.25], [7.099, 0.041, 15.198], [4.892, 3.724, 15.606], [10.464, 3.315, 15.848], [9.195, 0.553, 19.872], [1.496, 6.256, 18.167], [2.425, 7.314, 11.519], [3.264, 7.365, 18.145], [8.95, 7.498, 20.322], [9.566, 4.393, 18.092], [5.186, 7.453, 21.645], [8.841, 9.74, 15.608], [4.049, 9.124, 17.178], [5.299, 3.927, 17.5], [5.893, 8.029, 17.79], [3.526, 0.694, 13.882], [10.365, 0.399, 15.948], [7.668, 5.825, 19.872], [1.534, 5.574, 16.256], [2.163, 4.605, 11.026], [4.137, 6.991, 14.23], [8.212, 8.796, 17.2]]}, "run_times": ["melt and quench of 2 cells with the learned potential PET-MAD, 64 runs (183 atoms): 2,191 to 5,471 s each on 4 vCPUs (AMD EPYC, Intel Xeon).", "r²SCAN relaxation, 128 runs (183 atoms): 156 to 1,100 s each on 16 vCPUs (AMD EPYC, Intel Xeon).", "HSE06 single point, 4 runs (183 atoms): 549 to 808 s each on 16 vCPUs (AMD EPYC)."]}